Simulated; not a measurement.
{"formula": "Cs2YPuS4", "space_group": "P2/m", "property": "magnetic ordering temperature, exchange couplings and magnons", "method": {"name": "r²SCAN+rVV10 fit to collinear orders' energies, with a classical Monte Carlo", "program": "The DFT code and UppASD 6.0.2", "known_error": "Our tests had too few crystals with such spins to give its error."}, "notes": ["These values belong to the calculated collinear order, which may well not be the real one, and another order would have others.", "The couplings are from the energies of collinear orders, with the relaxed crystal held. 16 runs were made, in cells of up to 32 atoms. The k-meshes have 20 to 48 points.", "The Curie–Weiss temperature is much rougher than an ordering temperature, and can have the wrong sign where couplings compete.", "With the same couplings, quantum spins S would have mean-field and Curie–Weiss temperatures (S + 1)/S times as large as these classical ones.", "The remaining notes are on the crystal's structure and ground state.", "A partly filled 5f shell has several states in r²SCAN, and a calculation can end in one that is up to 0.1 eV per atom above the lowest, with another gap and another ranking of the magnetic orders.", "r²SCAN puts the filled 5f levels of plutonium too high and the empty ones too low, so the real gap may be much wider than r²SCAN's.", "r²SCAN+rVV10 can choose the wrong magnetic order, or give one to a crystal that really has none."], "caution": "Some of these results are doubtful; see the notes after them.", "values": {"curie_temperature_K": null}, "structure": {"cell": {"a": 7.117, "b": 4.131, "c": 8.35, "beta": 106.52}, "sites": [["Cs", "1a", 0, 0, 0], ["Cs", "1e", 0.5, 0.5, 0], ["Y", "1f", 0, 0.5, 0.5], ["Pu", "1g", 0.5, 0, 0.5], ["S", "2m", 0.2233, 0, 0.6833], ["S", "2n", 0.2676, 0.5, 0.3161]], "relaxed_in": "r²SCAN+rVV10", "starting_structure": "a calculated one from the Alexandria database"}, "ground_state": {"method": "r²SCAN+rVV10", "program": "dft", "energy_above_hull_meV_per_atom": 3, "magnetic_order": "ferromagnetic", "kind_of_order_is_decided_in_this_method": false}, "notes_on_the_results": {"notes": ["The fit is too poor for any of the figures below to be given as a value. Such a misfit comes from couplings of more than two spins, from orbitals that are filled differently in different orders, or from longer couplings than could be fitted.", "They are fitted to E = −Σ J e·e over pairs of unit vectors, so a positive J favours parallel spins. There are 5 couplings, out to 8.3 Å, which take in those of longer bonds. Of the couplings, 3 are too small to tell from none, and taken as none. The fit misses the energies by 0.48 meV per spin, where those energies span 4.7 meV per spin. The spins are Pu 5.0 μB, by the orders' net moments. Spin–orbit coupling is left out, and the functional describes the f moments of Pu badly, so what follows may be far from the truth.", "The chief couplings in meV, each with the first atom's number of such neighbours: Pu–Pu +0.18 (4 at 8.23 Å), −1.83 (2 at 8.26 Å).", "All of one atom's couplings add up to: Pu −2.96 meV.", "Cooled in UppASD, the model ends in a spiral or canted state, 3.3 meV per spin below this order. In that state the Pu–Pu pairs at 8.23 Å that are parallel in this order have a mean cosine of +0.06, and the Pu–Pu pairs at 8.26 Å that are parallel in this order have a mean cosine of −0.99.", "In a classical Monte Carlo (UppASD) the cooled state orders at 0.88 K, against 14 K in mean field. That state isn't the collinear order that was calculated. In two directions or three the order has next to no stiffness against a slow twist, since its couplings are weak there, or cancel. The Monte Carlo's figure then rests on what little holds the order together, and on the shape of the sample that was simulated, so it isn't given as a value. Whether and where the real crystal orders would also depend on quantum fluctuations and on the anisotropy, which is left out. The Curie–Weiss temperature is −11 K for these classical spins.", "The remaining notes are on the crystal's structure and ground state.", "The ground state's moments on plutonium are the spins alone, without the orbital moments that spin–orbit coupling brings. The real moments on plutonium, and their order, may be quite different, or they may vanish.", "The magnetic order is undecided, since the lowest states are too close to rank with confidence."]}, "run_times": {"this_property": ["r²SCAN+rVV10 single point, 16 runs (spin-polarised): from 13 s (16 atoms, 48 k-points) to 3.3 min (32 atoms, 24 k-points) on 16 vCPUs, summing to 17 min.", "UppASD, classical Heisenberg Monte Carlo temperature scan with the model's ground state (1 spin and 3 couplings per cell, supercells of some thousands of spins): 37 s on 16 vCPUs (AMD EPYC).", "Together these used 4.8 vCPU-hours."]}}